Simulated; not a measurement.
{"material": "amorphous Ta₀.₆B₀.₄O₂.₁ on GaN", "family": "amorphous insulators on GaN and silicon carbide", "design": {"channel": "GaN", "host": "Ta", "guest": "B", "share": 0.4, "nitrogen": 0}, "what": "one periodic stack of amorphous Ta₀.₆B₀.₄O₂.₁ and GaN(0001), with two interfaces", "formula": "Ga120Ta22B14H18N120O85", "method": "Quenched from the melt with the learned potential PET-MAD, and partly relaxed in r²SCAN with the channel's inner planes held. The barriers use this stack's line-up, HSE06 edges for the channel, and dielectric-dependent PBE0 edges for the vibrating glass. The channel is two mirrored halves, whose backs are capped with hydrogen and face each other across a gap.", "check_against_measurements": {"summary": "Barriers for holes were compared with 18 photoemission values from three groups, mostly of simple oxides on GaN. A change of insulator within one group's values was 0.63 eV off, against 1.03 eV for predicting no change, but among the metal oxides alone it was hardly better than predicting no change. Barriers for electrons failed the same check (1.6 eV off, no better than no change), and oxynitrides, the interface's own dipole and the other properties are unchecked.", "properties": {"barrier for holes": {"bar": "missed, with an error in a change of 0.63 eV, where 0.5 was allowed and predicting no change gives 1.03", "least_change_taken_as_resolved": "0.65 eV"}}, "failed": {"barrier for electrons": "an error in a change of 1.63 eV, against a bar of 0.50 and 1.60 for predicting no change"}}, "known_limit": "Against 12 measured cases on GaN and SiC, ten of this method's conduction edges were within about 0.8 eV, as often high as low. MgO's was about 3 eV too low, and that of an oxide of Al and Ti 1.5 eV too high. So a change in the barrier for electrons between insulators was no better than predicting none.", "caveats": ["By our own rule, a cell is partly crystallised if its cations' strongest Bragg peak is over half a perfect crystal's. Glassy ones have 0.15 to 0.4 of it, and some lie between.", "The hybrid's gaps of these glasses can miss those of real films by about 2 eV either way. Silica's is 9.9 eV against a measured 8.9 (Afanas'ev and Stesmans, 2000), and MgO's barriers on GaN are 2.3 eV for holes and 0.1 for electrons, against a measured 1.2 and 2.8 (Supardan and colleagues, 2019)."], "against_photoemission": "This very pair wasn't compared. In the check's Ta₂O₅ on GaN, the insulator's conduction edge over the channel's valence edge is 0.78 eV above one group's measured value, and the barrier for holes is 0.44 eV above one group's measured value. This design may miss by another amount.", "quench_ps": 13.8, "partly_crystallised": false, "strongest_bragg_peak_of_the_cations": 0.233, "barriers_ev": {"electrons": 2.142, "holes": 1.153}, "r2scan_gap_at_one_k_point_ev": 1.68, "largest_force_left_ev_angstrom": 0.436, "structure_from_learned_potential": {"lattice_angstrom": [[9.567, 5.524, 0.0], [-9.567, 5.524, 0.0], [0.0, 0.0, 47.917]], "sites_fractional": [["Ga", 0.005, 0.506, 0.5866], ["Ga", 0.1686, 0.8414, 0.5853], ["Ga", 0.9939, 0.0082, 0.587], ["Ga", 0.1666, 0.3346, 0.5838], ["Ga", 0.3317, 0.6688, 0.5839], ["Ga", 0.3266, 0.1705, 0.586], ["Ga", 0.4992, 0.5012, 0.5856], ["Ga", 0.665, 0.8391, 0.5835], ["Ga", 0.498, 0.9999, 0.5829], ["Ga", 0.657, 0.3295, 0.5851], ["Ga", 0.8275, 0.6673, 0.5801], ["Ga", 0.8265, 0.1682, 0.5862], ["N", 0.1656, 0.6735, 0.5719], ["N", 0.3327, 0.0068, 0.5719], ["N", 0.1596, 0.1644, 0.5709], ["N", 0.3348, 0.5034, 0.5717], ["N", 0.4969, 0.833, 0.5703], ["N", 0.4946, 0.3341, 0.5716], ["N", 0.6645, 0.671, 0.5711], ["N", 0.8303, 0.005, 0.5713], ["N", 0.6643, 0.1687, 0.5708], ["N", 0.8313, 0.4998, 0.5742], ["N", 0.9963, 0.8376, 0.574], ["N", 0.997, 0.336, 0.5733], ["Ga", 0.1668, 0.6677, 0.5312], ["Ga", 0.3337, 0.0017, 0.5313], ["Ga", 0.1659, 0.166, 0.5311], ["Ga", 0.334, 0.5005, 0.5311], ["Ga", 0.4996, 0.8332, 0.5304], ["Ga", 0.4987, 0.3329, 0.5313], ["Ga", 0.6649, 0.6671, 0.5304], ["Ga", 0.8336, 0.0012, 0.5312], ["Ga", 0.6669, 0.1666, 0.5309], ["Ga", 0.8332, 0.4983, 0.5314], ["Ga", 0.001, 0.8359, 0.5314], ["Ga", 0.9992, 0.333, 0.5319], ["N", 0.0, 0.5, 0.518], ["N", 0.1667, 0.8333, 0.518], ["N", 0.0, 0.0, 0.518], ["N", 0.1667, 0.3333, 0.518], ["N", 0.3333, 0.6667, 0.518], ["N", 0.3333, 0.1667, 0.518], ["N", 0.5, 0.5, 0.518], ["N", 0.6667, 0.8333, 0.518], ["N", 0.5, 0.0, 0.518], ["N", 0.6667, 0.3333, 0.518], ["N", 0.8333, 0.6667, 0.518], ["N", 0.8333, 0.1667, 0.518], ["Ga", 0.0, 0.5, 0.4771], ["Ga", 0.1667, 0.8333, 0.4771], ["Ga", 0.0, 0.0, 0.4771], ["Ga", 0.1667, 0.3333, 0.4771], ["Ga", 0.3333, 0.6667, 0.4771], ["Ga", 0.3333, 0.1667, 0.4771], ["Ga", 0.5, 0.5, 0.4771], ["Ga", 0.6667, 0.8333, 0.4771], ["Ga", 0.5, 0.0, 0.4771], ["Ga", 0.6667, 0.3333, 0.4771], ["Ga", 0.8333, 0.6667, 0.4771], ["Ga", 0.8333, 0.1667, 0.4771], ["N", 0.1667, 0.6667, 0.4638], ["N", 0.3333, 1.0, 0.4638], ["N", 0.1667, 0.1667, 0.4638], ["N", 0.3333, 0.5, 0.4638], ["N", 0.5, 0.8333, 0.4638], ["N", 0.5, 0.3333, 0.4638], ["N", 0.6667, 0.6667, 0.4638], ["N", 0.8333, 1.0, 0.4638], ["N", 0.6667, 0.1667, 0.4638], ["N", 0.8333, 0.5, 0.4638], ["N", 0.0, 0.8333, 0.4638], ["N", 1.0, 0.3333, 0.4638], ["Ga", 0.1667, 0.6667, 0.4229], ["Ga", 0.3333, 1.0, 0.4229], ["Ga", 0.1667, 0.1667, 0.4229], ["Ga", 0.3333, 0.5, 0.4229], ["Ga", 0.5, 0.8333, 0.4229], ["Ga", 0.5, 0.3333, 0.4229], ["Ga", 0.6667, 0.6667, 0.4229], ["Ga", 0.8333, 1.0, 0.4229], ["Ga", 0.6667, 0.1667, 0.4229], ["Ga", 0.8333, 0.5, 0.4229], ["Ga", 0.0, 0.8333, 0.4229], ["Ga", 1.0, 0.3333, 0.4229], ["N", 0.0, 0.5, 0.4096], ["N", 0.1667, 0.8333, 0.4096], ["N", 0.0, 0.0, 0.4096], ["N", 0.1667, 0.3333, 0.4096], ["N", 0.3333, 0.6667, 0.4096], ["N", 0.3333, 0.1667, 0.4096], ["N", 0.5, 0.5, 0.4096], ["N", 0.6667, 0.8333, 0.4096], ["N", 0.5, 0.0, 0.4096], ["N", 0.6667, 0.3333, 0.4096], ["N", 0.8333, 0.6667, 0.4096], ["N", 0.8333, 0.1667, 0.4096], ["Ga", 0.0, 0.5, 0.3687], ["Ga", 0.1667, 0.8333, 0.3687], ["Ga", 0.0, 0.0, 0.3687], ["Ga", 0.1667, 0.3333, 0.3687], ["Ga", 0.3333, 0.6667, 0.3687], ["Ga", 0.3333, 0.1667, 0.3687], ["Ga", 0.5, 0.5, 0.3687], ["Ga", 0.6667, 0.8333, 0.3687], ["Ga", 0.5, 0.0, 0.3687], ["Ga", 0.6667, 0.3333, 0.3687], ["Ga", 0.8333, 0.6667, 0.3687], ["Ga", 0.8333, 0.1667, 0.3687], ["N", 0.1667, 0.6667, 0.3554], ["N", 0.3333, 1.0, 0.3554], ["N", 0.1667, 0.1667, 0.3554], ["N", 0.3333, 0.5, 0.3554], ["N", 0.5, 0.8333, 0.3554], ["N", 0.5, 0.3333, 0.3554], ["N", 0.6667, 0.6667, 0.3554], ["N", 0.8333, 1.0, 0.3554], ["N", 0.6667, 0.1667, 0.3554], ["N", 0.8333, 0.5, 0.3554], ["N", 0.0, 0.8333, 0.3554], ["N", 1.0, 0.3333, 0.3554], ["H", 0.3333, 1.0, 0.3341], ["H", 0.1667, 0.1667, 0.3341], ["H", 0.3333, 0.5, 0.3341], ["H", 0.5, 0.8333, 0.3341], ["H", 0.6667, 0.6667, 0.3341], ["H", 0.6667, 0.1667, 0.3341], ["H", 0.8333, 0.5, 0.3341], ["H", 0.0, 0.8333, 0.3341], ["H", 1.0, 0.3333, 0.3341], ["Ga", 0.0049, 0.4994, 0.9987], ["Ga", 0.1639, 0.8399, 0.9978], ["Ga", 0.0018, 0.0022, 0.0014], ["Ga", 0.1656, 0.3321, 0.0036], ["Ga", 0.3357, 0.6712, 0.9997], ["Ga", 0.337, 0.1713, 0.9992], ["Ga", 0.5016, 0.4995, 0.9997], ["Ga", 0.6648, 0.8328, 0.9994], ["Ga", 0.5012, 0.9973, 0.9989], ["Ga", 0.6658, 0.3293, 0.9991], ["Ga", 0.8346, 0.6701, 0.0005], ["Ga", 0.8349, 0.167, 0.0023], ["N", 0.167, 0.6729, 0.0118], ["N", 0.3356, 0.0024, 0.0116], ["N", 0.1696, 0.1669, 0.0146], ["N", 0.3348, 0.502, 0.0128], ["N", 0.5016, 0.8346, 0.0141], ["N", 0.503, 0.3349, 0.0133], ["N", 0.6658, 0.6671, 0.0139], ["N", 0.8331, 0.998, 0.0133], ["N", 0.6657, 0.1639, 0.0141], ["N", 0.8355, 0.4998, 0.0113], ["N", 0.0, 0.8352, 0.0142], ["N", 0.9987, 0.334, 0.0152], ["Ga", 0.1667, 0.668, 0.0532], ["Ga", 0.3338, 0.0002, 0.0531], ["Ga", 0.1674, 0.1663, 0.0547], ["Ga", 0.3347, 0.5013, 0.054], ["Ga", 0.5007, 0.834, 0.0542], ["Ga", 0.5006, 0.3335, 0.0539], ["Ga", 0.6666, 0.667, 0.054], ["Ga", 0.8329, 0.999, 0.0542], ["Ga", 0.6658, 0.166, 0.0542], ["Ga", 0.8336, 0.4996, 0.0531], ["Ga", 0.0004, 0.8334, 0.0543], ["Ga", 0.9993, 0.3338, 0.0551], ["N", 0.0, 0.5, 0.0676], ["N", 0.1667, 0.8333, 0.0676], ["N", 0.0, 0.0, 0.0676], ["N", 0.1667, 0.3333, 0.0676], ["N", 0.3333, 0.6667, 0.0676], ["N", 0.3333, 0.1667, 0.0676], ["N", 0.5, 0.5, 0.0676], ["N", 0.6667, 0.8333, 0.0676], ["N", 0.5, 0.0, 0.0676], ["N", 0.6667, 0.3333, 0.0676], ["N", 0.8333, 0.6667, 0.0676], ["N", 0.8333, 0.1667, 0.0676], ["Ga", 0.0, 0.5, 0.1084], ["Ga", 0.1667, 0.8333, 0.1084], ["Ga", 0.0, 0.0, 0.1084], ["Ga", 0.1667, 0.3333, 0.1084], ["Ga", 0.3333, 0.6667, 0.1084], ["Ga", 0.3333, 0.1667, 0.1084], ["Ga", 0.5, 0.5, 0.1084], ["Ga", 0.6667, 0.8333, 0.1084], ["Ga", 0.5, 0.0, 0.1084], ["Ga", 0.6667, 0.3333, 0.1084], ["Ga", 0.8333, 0.6667, 0.1084], ["Ga", 0.8333, 0.1667, 0.1084], ["N", 0.1667, 0.6667, 0.1218], ["N", 0.3333, 1.0, 0.1218], ["N", 0.1667, 0.1667, 0.1218], ["N", 0.3333, 0.5, 0.1218], ["N", 0.5, 0.8333, 0.1218], ["N", 0.5, 0.3333, 0.1218], ["N", 0.6667, 0.6667, 0.1218], ["N", 0.8333, 1.0, 0.1218], ["N", 0.6667, 0.1667, 0.1218], ["N", 0.8333, 0.5, 0.1218], ["N", 0.0, 0.8333, 0.1218], ["N", 1.0, 0.3333, 0.1218], ["Ga", 0.1667, 0.6667, 0.1626], ["Ga", 0.3333, 1.0, 0.1626], ["Ga", 0.1667, 0.1667, 0.1626], ["Ga", 0.3333, 0.5, 0.1626], ["Ga", 0.5, 0.8333, 0.1626], ["Ga", 0.5, 0.3333, 0.1626], ["Ga", 0.6667, 0.6667, 0.1626], ["Ga", 0.8333, 1.0, 0.1626], ["Ga", 0.6667, 0.1667, 0.1626], ["Ga", 0.8333, 0.5, 0.1626], ["Ga", 0.0, 0.8333, 0.1626], ["Ga", 1.0, 0.3333, 0.1626], ["N", 0.0, 0.5, 0.176], ["N", 0.1667, 0.8333, 0.176], ["N", 0.0, 0.0, 0.176], ["N", 0.1667, 0.3333, 0.176], ["N", 0.3333, 0.6667, 0.176], ["N", 0.3333, 0.1667, 0.176], ["N", 0.5, 0.5, 0.176], ["N", 0.6667, 0.8333, 0.176], ["N", 0.5, 0.0, 0.176], ["N", 0.6667, 0.3333, 0.176], ["N", 0.8333, 0.6667, 0.176], ["N", 0.8333, 0.1667, 0.176], ["Ga", 0.0, 0.5, 0.2168], ["Ga", 0.1667, 0.8333, 0.2168], ["Ga", 0.0, 0.0, 0.2168], ["Ga", 0.1667, 0.3333, 0.2168], ["Ga", 0.3333, 0.6667, 0.2168], ["Ga", 0.3333, 0.1667, 0.2168], ["Ga", 0.5, 0.5, 0.2168], ["Ga", 0.6667, 0.8333, 0.2168], ["Ga", 0.5, 0.0, 0.2168], ["Ga", 0.6667, 0.3333, 0.2168], ["Ga", 0.8333, 0.6667, 0.2168], ["Ga", 0.8333, 0.1667, 0.2168], ["N", 0.1667, 0.6667, 0.2302], ["N", 0.3333, 1.0, 0.2302], ["N", 0.1667, 0.1667, 0.2302], ["N", 0.3333, 0.5, 0.2302], ["N", 0.5, 0.8333, 0.2302], ["N", 0.5, 0.3333, 0.2302], ["N", 0.6667, 0.6667, 0.2302], ["N", 0.8333, 1.0, 0.2302], ["N", 0.6667, 0.1667, 0.2302], ["N", 0.8333, 0.5, 0.2302], ["N", 0.0, 0.8333, 0.2302], ["N", 1.0, 0.3333, 0.2302], ["H", 0.3333, 1.0, 0.2515], ["H", 0.1667, 0.1667, 0.2515], ["H", 0.3333, 0.5, 0.2515], ["H", 0.5, 0.8333, 0.2515], ["H", 0.6667, 0.6667, 0.2515], ["H", 0.6667, 0.1667, 0.2515], ["H", 0.8333, 0.5, 0.2515], ["H", 0.0, 0.8333, 0.2515], ["H", 1.0, 0.3333, 0.2515], ["O", 0.6587, 0.8509, 0.6219], ["O", 0.2624, 0.2387, 0.707], ["O", 0.999, 0.3065, 0.8109], ["Ta", 0.8342, 0.0345, 0.6501], ["O", 0.1644, 0.8622, 0.8848], ["O", 0.2605, 0.7053, 0.8569], ["O", 0.6206, 0.2784, 0.6217], ["Ta", 0.6861, 0.1509, 0.943], ["O", 0.8025, 0.8705, 0.6707], ["Ta", 0.5989, 0.1424, 0.647], ["O", 0.2013, 0.2416, 0.6628], ["O", 0.9396, 0.0928, 0.8536], ["B", 0.0772, 0.1348, 0.8512], ["B", 0.3877, 0.5008, 0.7788], ["O", 0.5332, 0.5101, 0.9613], ["O", 0.9411, 0.2719, 0.734], ["O", 0.4462, 0.8485, 0.8161], ["B", 0.3482, 0.2181, 0.9351], ["O", 0.2463, 0.41, 0.7728], ["Ta", 0.6514, 0.6713, 0.8777], ["O", 0.4978, 0.9755, 0.621], ["O", 0.7594, 0.8732, 0.8804], ["O", 0.1623, 0.0202, 0.6796], ["B", 0.0814, 0.4026, 0.9501], ["O", 0.6413, 0.0096, 0.8546], ["Ta", 0.8398, 0.4087, 0.8839], ["O", 0.8304, 0.7022, 0.963], ["O", 0.6491, 0.8142, 0.9605], ["O", 0.5555, 0.7201, 0.6704], ["O", 0.3107, 0.6439, 0.9104], ["O", 0.8456, 0.6031, 0.7451], ["Ta", 0.9573, 0.6219, 0.7766], ["O", 0.7203, 0.2532, 0.6758], ["B", 0.8775, 0.7329, 0.8283], ["O", 0.6148, 0.4365, 0.731], ["O", 0.4107, 0.2362, 0.8679], ["O", 0.6493, 0.0039, 0.9137], ["O", 0.9141, 0.1739, 0.6775], ["O", 0.0879, 0.5697, 0.7556], ["O", 0.4654, 0.4368, 0.6644], ["O", 0.2147, 0.4734, 0.831], ["O", 0.0777, 0.3605, 0.9235], ["O", 0.1454, 0.882, 0.9611], ["O", 0.3258, 0.2143, 0.9628], ["O", 0.524, 0.9855, 0.9603], ["Ta", 0.4625, 0.802, 0.9315], ["Ta", 0.8449, 0.3321, 0.822], ["B", 0.5249, 0.3575, 0.8733], ["O", 0.8045, 0.4047, 0.7198], ["O", 0.7786, 0.6904, 0.8483], ["O", 0.3625, 0.7008, 0.9625], ["Ta", 0.2794, 0.0626, 0.8877], ["O", 0.0306, 0.0262, 0.9625], ["B", 0.1241, 0.3388, 0.8247], ["O", 0.1421, 0.0833, 0.8676], ["O", 0.0101, 0.567, 0.8954], ["O", 0.0802, 0.8376, 0.7717], ["O", 0.7002, 0.6261, 0.6609], ["O", 0.4047, 0.1538, 0.9203], ["O", 0.2042, 0.4557, 0.7179], ["O", 0.4871, 0.4781, 0.7662], ["B", 0.577, 0.5234, 0.6481], ["Ta", 0.0914, 0.1901, 0.9325], ["O", 0.9626, 0.0349, 0.6241], ["O", 0.1233, 0.6891, 0.8064], ["Ta", 0.2055, 0.716, 0.893], ["O", 0.1277, 0.3204, 0.9659], ["O", 0.2894, 0.178, 0.6233], ["O", 0.6362, 0.9916, 0.664], ["O", 0.3411, 0.0143, 0.8101], ["B", 0.2296, 0.2495, 0.6338], ["O", 0.5628, 0.7095, 0.9135], ["Ta", 0.5017, 0.0225, 0.8337], ["O", 0.5217, 0.4781, 0.8718], ["Ta", 0.37, 0.6625, 0.831], ["O", 0.5743, 0.521, 0.6201], ["O", 0.0398, 0.4859, 0.9615], ["O", 0.009, 0.8533, 0.8302], ["O", 0.1853, 0.8858, 0.6229], ["O", 0.6554, 0.37, 0.8789], ["O", 0.1267, 0.0152, 0.9222], ["B", 0.7533, 0.4807, 0.7319], ["O", 0.2701, 0.5273, 0.6681], ["O", 0.5102, 0.6892, 0.8541], ["O", 0.7906, 0.2869, 0.9145], ["O", 0.1963, 0.3366, 0.6207], ["O", 0.0537, 0.5409, 0.6238], ["Ta", 0.4989, 0.8153, 0.6454], ["O", 0.7866, 0.1491, 0.6244], ["Ta", 0.2312, 0.9169, 0.6598], ["Ta", 0.1592, 0.6063, 0.656], ["O", 0.9408, 0.111, 0.909], ["O", 0.6478, 0.277, 0.9623], ["O", 0.3567, 0.8763, 0.915], ["O", 0.8763, 0.4819, 0.8436], ["O", 0.736, 0.6277, 0.9085], ["O", 0.4686, 0.5235, 0.7185], ["Ta", 0.8811, 0.314, 0.6982], ["O", 0.278, 0.273, 0.9185], ["O", 0.8533, 0.6587, 0.8037], ["O", 0.422, 0.0749, 0.6635], ["O", 0.8303, 0.1582, 0.9635], ["O", 0.344, 0.6796, 0.6223], ["Ta", 0.7915, 0.0506, 0.8803], ["O", 0.402, 0.0135, 0.8647], ["O", 0.8516, 0.2651, 0.8631], ["O", 0.3356, 0.807, 0.6649], ["O", 0.0154, 0.4674, 0.6798], ["O", 0.1547, 0.2372, 0.8317], ["O", 0.425, 0.6077, 0.7963], ["B", 0.1025, 0.9625, 0.9489], ["Ta", 0.109, 0.4176, 0.7501], ["Ta", 0.3327, 0.4276, 0.691], ["O", 0.6537, 0.1956, 0.8179], ["B", 0.6911, 0.7393, 0.6688], ["O", 0.8628, 0.4282, 0.7877], ["Ta", 0.6697, 0.665, 0.9431], ["B", 0.2062, 0.1573, 0.684], ["O", 0.0947, 0.7306, 0.67], ["Ta", 0.1569, 0.869, 0.807], ["B", 0.5254, 0.4811, 0.7394]]}, "structure_after_r2scan": {"lattice_angstrom": [[9.567, 5.524, 0.0], [-9.567, 5.524, 0.0], [0.0, 0.0, 47.917]], "sites_fractional": [["Ga", 0.0073, 0.5053, 0.5872], ["Ga", 0.17, 0.8401, 0.5861], ["Ga", 0.9961, 0.0065, 0.587], ["Ga", 0.1685, 0.3333, 0.5845], ["Ga", 0.3339, 0.6679, 0.5841], ["Ga", 0.3282, 0.1694, 0.5862], ["Ga", 0.5043, 0.501, 0.5856], ["Ga", 0.6668, 0.838, 0.5836], ["Ga", 0.4997, 0.9986, 0.5838], ["Ga", 0.6596, 0.3288, 0.586], ["Ga", 0.8259, 0.6644, 0.5818], ["Ga", 0.8287, 0.1672, 0.5866], ["N", 0.1679, 0.6729, 0.5721], ["N", 0.3344, 0.0054, 0.5724], ["N", 0.1616, 0.1637, 0.571], ["N", 0.3374, 0.5022, 0.5721], ["N", 0.4988, 0.8327, 0.5705], ["N", 0.4971, 0.3326, 0.5719], ["N", 0.6661, 0.671, 0.5706], ["N", 0.8324, 0.0045, 0.5715], ["N", 0.6658, 0.1674, 0.5713], ["N", 0.8333, 0.4991, 0.5745], ["N", 0.9969, 0.8349, 0.5745], ["N", 0.9992, 0.3354, 0.5735], ["Ga", 0.167, 0.6677, 0.5315], ["Ga", 0.334, 0.0016, 0.5316], ["Ga", 0.1661, 0.166, 0.5312], ["Ga", 0.3344, 0.5003, 0.5314], ["Ga", 0.4998, 0.8333, 0.5306], ["Ga", 0.499, 0.3326, 0.5315], ["Ga", 0.6655, 0.6672, 0.5303], ["Ga", 0.8337, 0.0013, 0.5313], ["Ga", 0.667, 0.1665, 0.5312], ["Ga", 0.8334, 0.4985, 0.5318], ["Ga", 0.0007, 0.8352, 0.5318], ["Ga", 0.9995, 0.3329, 0.5321], ["N", 0.0, 0.5, 0.518], ["N", 0.1667, 0.8333, 0.518], ["N", 0.0, 0.0, 0.518], ["N", 0.1667, 0.3333, 0.518], ["N", 0.3333, 0.6667, 0.518], ["N", 0.3333, 0.1667, 0.518], ["N", 0.5, 0.5, 0.518], ["N", 0.6667, 0.8333, 0.518], ["N", 0.5, 0.0, 0.518], ["N", 0.6667, 0.3333, 0.518], ["N", 0.8333, 0.6667, 0.518], ["N", 0.8333, 0.1667, 0.518], ["Ga", 0.0, 0.5, 0.4771], ["Ga", 0.1667, 0.8333, 0.4771], ["Ga", 0.0, 0.0, 0.4771], ["Ga", 0.1667, 0.3333, 0.4771], ["Ga", 0.3333, 0.6667, 0.4771], ["Ga", 0.3333, 0.1667, 0.4771], ["Ga", 0.5, 0.5, 0.4771], ["Ga", 0.6667, 0.8333, 0.4771], ["Ga", 0.5, 0.0, 0.4771], ["Ga", 0.6667, 0.3333, 0.4771], ["Ga", 0.8333, 0.6667, 0.4771], ["Ga", 0.8333, 0.1667, 0.4771], ["N", 0.1667, 0.6667, 0.4638], ["N", 0.3333, 1.0, 0.4638], ["N", 0.1667, 0.1667, 0.4638], ["N", 0.3333, 0.5, 0.4638], ["N", 0.5, 0.8333, 0.4638], ["N", 0.5, 0.3333, 0.4638], ["N", 0.6667, 0.6667, 0.4638], ["N", 0.8333, 1.0, 0.4638], ["N", 0.6667, 0.1667, 0.4638], ["N", 0.8333, 0.5, 0.4638], ["N", 0.0, 0.8333, 0.4638], ["N", 1.0, 0.3333, 0.4638], ["Ga", 0.1667, 0.6667, 0.4229], ["Ga", 0.3333, 1.0, 0.4229], ["Ga", 0.1667, 0.1667, 0.4229], ["Ga", 0.3333, 0.5, 0.4229], ["Ga", 0.5, 0.8333, 0.4229], ["Ga", 0.5, 0.3333, 0.4229], ["Ga", 0.6667, 0.6667, 0.4229], ["Ga", 0.8333, 1.0, 0.4229], ["Ga", 0.6667, 0.1667, 0.4229], ["Ga", 0.8333, 0.5, 0.4229], ["Ga", 0.0, 0.8333, 0.4229], ["Ga", 1.0, 0.3333, 0.4229], ["N", 0.0, 0.5, 0.4096], ["N", 0.1667, 0.8333, 0.4096], ["N", 0.0, 0.0, 0.4096], ["N", 0.1667, 0.3333, 0.4096], ["N", 0.3333, 0.6667, 0.4096], ["N", 0.3333, 0.1667, 0.4096], ["N", 0.5, 0.5, 0.4096], ["N", 0.6667, 0.8333, 0.4096], ["N", 0.5, 0.0, 0.4096], ["N", 0.6667, 0.3333, 0.4096], ["N", 0.8333, 0.6667, 0.4096], ["N", 0.8333, 0.1667, 0.4096], ["Ga", 0.0, 0.5, 0.3687], ["Ga", 0.1667, 0.8333, 0.3687], ["Ga", 0.0, 0.0, 0.3687], ["Ga", 0.1667, 0.3333, 0.3687], ["Ga", 0.3333, 0.6667, 0.3687], ["Ga", 0.3333, 0.1667, 0.3687], ["Ga", 0.5, 0.5, 0.3687], ["Ga", 0.6667, 0.8333, 0.3687], ["Ga", 0.5, 0.0, 0.3687], ["Ga", 0.6667, 0.3333, 0.3687], ["Ga", 0.8333, 0.6667, 0.3687], ["Ga", 0.8333, 0.1667, 0.3687], ["N", 0.1667, 0.6667, 0.3554], ["N", 0.3333, 1.0, 0.3554], ["N", 0.1667, 0.1667, 0.3554], ["N", 0.3333, 0.5, 0.3554], ["N", 0.5, 0.8333, 0.3554], ["N", 0.5, 0.3333, 0.3554], ["N", 0.6667, 0.6667, 0.3554], ["N", 0.8333, 1.0, 0.3554], ["N", 0.6667, 0.1667, 0.3554], ["N", 0.8333, 0.5, 0.3554], ["N", 0.0, 0.8333, 0.3554], ["N", 1.0, 0.3333, 0.3554], ["H", 0.3333, 1.0, 0.3341], ["H", 0.1667, 0.1667, 0.3341], ["H", 0.3333, 0.5, 0.3341], ["H", 0.5, 0.8333, 0.3341], ["H", 0.6667, 0.6667, 0.3341], ["H", 0.6667, 0.1667, 0.3341], ["H", 0.8333, 0.5, 0.3341], ["H", 0.0, 0.8333, 0.3341], ["H", 1.0, 0.3333, 0.3341], ["Ga", 0.0063, 0.4949, 0.9981], ["Ga", 0.164, 0.8343, 0.9989], ["Ga", 0.003, 0.9981, 0.0009], ["Ga", 0.1636, 0.3271, 0.0037], ["Ga", 0.3362, 0.6694, 0.9997], ["Ga", 0.3371, 0.1685, 0.9994], ["Ga", 0.5011, 0.4978, 0.0003], ["Ga", 0.6653, 0.8314, 0.9996], ["Ga", 0.4996, 0.9948, 0.9991], ["Ga", 0.6649, 0.3271, 0.9997], ["Ga", 0.8342, 0.6679, 0.0007], ["Ga", 0.8325, 0.1642, 0.0019], ["N", 0.167, 0.6679, 0.012], ["N", 0.3348, 0.9996, 0.012], ["N", 0.1696, 0.1634, 0.0145], ["N", 0.3327, 0.4989, 0.0126], ["N", 0.5019, 0.833, 0.0141], ["N", 0.5021, 0.3329, 0.0136], ["N", 0.6655, 0.6655, 0.0142], ["N", 0.8352, 0.997, 0.0129], ["N", 0.664, 0.161, 0.0143], ["N", 0.8367, 0.4976, 0.011], ["N", 0.0001, 0.8322, 0.0144], ["N", 0.9976, 0.3301, 0.0151], ["Ga", 0.1664, 0.667, 0.0532], ["Ga", 0.3339, 0.0, 0.0533], ["Ga", 0.1673, 0.1656, 0.0547], ["Ga", 0.3341, 0.5009, 0.0539], ["Ga", 0.5007, 0.8339, 0.0542], ["Ga", 0.5003, 0.3332, 0.054], ["Ga", 0.6666, 0.6669, 0.0543], ["Ga", 0.8334, 0.9991, 0.0539], ["Ga", 0.6656, 0.1655, 0.0543], ["Ga", 0.8341, 0.4994, 0.053], ["Ga", 0.0002, 0.8332, 0.0544], ["Ga", 0.9989, 0.3334, 0.0549], ["N", 0.0, 0.5, 0.0676], ["N", 0.1667, 0.8333, 0.0676], ["N", 0.0, 0.0, 0.0676], ["N", 0.1667, 0.3333, 0.0676], ["N", 0.3333, 0.6667, 0.0676], ["N", 0.3333, 0.1667, 0.0676], ["N", 0.5, 0.5, 0.0676], ["N", 0.6667, 0.8333, 0.0676], ["N", 0.5, 0.0, 0.0676], ["N", 0.6667, 0.3333, 0.0676], ["N", 0.8333, 0.6667, 0.0676], ["N", 0.8333, 0.1667, 0.0676], ["Ga", 0.0, 0.5, 0.1084], ["Ga", 0.1667, 0.8333, 0.1084], ["Ga", 0.0, 0.0, 0.1084], ["Ga", 0.1667, 0.3333, 0.1084], ["Ga", 0.3333, 0.6667, 0.1084], ["Ga", 0.3333, 0.1667, 0.1084], ["Ga", 0.5, 0.5, 0.1084], ["Ga", 0.6667, 0.8333, 0.1084], ["Ga", 0.5, 0.0, 0.1084], ["Ga", 0.6667, 0.3333, 0.1084], ["Ga", 0.8333, 0.6667, 0.1084], ["Ga", 0.8333, 0.1667, 0.1084], ["N", 0.1667, 0.6667, 0.1218], ["N", 0.3333, 1.0, 0.1218], ["N", 0.1667, 0.1667, 0.1218], ["N", 0.3333, 0.5, 0.1218], ["N", 0.5, 0.8333, 0.1218], ["N", 0.5, 0.3333, 0.1218], ["N", 0.6667, 0.6667, 0.1218], ["N", 0.8333, 1.0, 0.1218], ["N", 0.6667, 0.1667, 0.1218], ["N", 0.8333, 0.5, 0.1218], ["N", 0.0, 0.8333, 0.1218], ["N", 1.0, 0.3333, 0.1218], ["Ga", 0.1667, 0.6667, 0.1626], ["Ga", 0.3333, 1.0, 0.1626], ["Ga", 0.1667, 0.1667, 0.1626], ["Ga", 0.3333, 0.5, 0.1626], ["Ga", 0.5, 0.8333, 0.1626], ["Ga", 0.5, 0.3333, 0.1626], ["Ga", 0.6667, 0.6667, 0.1626], ["Ga", 0.8333, 1.0, 0.1626], ["Ga", 0.6667, 0.1667, 0.1626], ["Ga", 0.8333, 0.5, 0.1626], ["Ga", 0.0, 0.8333, 0.1626], ["Ga", 1.0, 0.3333, 0.1626], ["N", 0.0, 0.5, 0.176], ["N", 0.1667, 0.8333, 0.176], ["N", 0.0, 0.0, 0.176], ["N", 0.1667, 0.3333, 0.176], ["N", 0.3333, 0.6667, 0.176], ["N", 0.3333, 0.1667, 0.176], ["N", 0.5, 0.5, 0.176], ["N", 0.6667, 0.8333, 0.176], ["N", 0.5, 0.0, 0.176], ["N", 0.6667, 0.3333, 0.176], ["N", 0.8333, 0.6667, 0.176], ["N", 0.8333, 0.1667, 0.176], ["Ga", 0.0, 0.5, 0.2168], ["Ga", 0.1667, 0.8333, 0.2168], ["Ga", 0.0, 0.0, 0.2168], ["Ga", 0.1667, 0.3333, 0.2168], ["Ga", 0.3333, 0.6667, 0.2168], ["Ga", 0.3333, 0.1667, 0.2168], ["Ga", 0.5, 0.5, 0.2168], ["Ga", 0.6667, 0.8333, 0.2168], ["Ga", 0.5, 0.0, 0.2168], ["Ga", 0.6667, 0.3333, 0.2168], ["Ga", 0.8333, 0.6667, 0.2168], ["Ga", 0.8333, 0.1667, 0.2168], ["N", 0.1667, 0.6667, 0.2302], ["N", 0.3333, 1.0, 0.2302], ["N", 0.1667, 0.1667, 0.2302], ["N", 0.3333, 0.5, 0.2302], ["N", 0.5, 0.8333, 0.2302], ["N", 0.5, 0.3333, 0.2302], ["N", 0.6667, 0.6667, 0.2302], ["N", 0.8333, 1.0, 0.2302], ["N", 0.6667, 0.1667, 0.2302], ["N", 0.8333, 0.5, 0.2302], ["N", 0.0, 0.8333, 0.2302], ["N", 1.0, 0.3333, 0.2302], ["H", 0.3333, 1.0, 0.2515], ["H", 0.1667, 0.1667, 0.2515], ["H", 0.3333, 0.5, 0.2515], ["H", 0.5, 0.8333, 0.2515], ["H", 0.6667, 0.6667, 0.2515], ["H", 0.6667, 0.1667, 0.2515], ["H", 0.8333, 0.5, 0.2515], ["H", 0.0, 0.8333, 0.2515], ["H", 1.0, 0.3333, 0.2515], ["O", 0.6651, 0.8441, 0.6219], ["O", 0.287, 0.249, 0.7069], ["O", 0.9962, 0.2722, 0.8163], ["Ta", 0.8439, 0.0319, 0.6505], ["O", 0.1923, 0.8496, 0.8688], ["O", 0.2532, 0.6562, 0.8589], ["O", 0.6321, 0.2791, 0.6228], ["Ta", 0.6718, 0.1477, 0.9423], ["O", 0.8124, 0.8685, 0.6711], ["Ta", 0.6118, 0.1419, 0.6477], ["O", 0.2135, 0.2458, 0.6635], ["O", 0.959, 0.0866, 0.8589], ["B", 0.0927, 0.1154, 0.8539], ["B", 0.3958, 0.4894, 0.7781], ["O", 0.5284, 0.5093, 0.9621], ["O", 0.9761, 0.2825, 0.7324], ["O", 0.4397, 0.8325, 0.8176], ["B", 0.3561, 0.2049, 0.9347], ["O", 0.2535, 0.3947, 0.7728], ["Ta", 0.6367, 0.6522, 0.8787], ["O", 0.508, 0.9731, 0.6215], ["O", 0.7628, 0.8545, 0.8815], ["O", 0.1801, 0.0262, 0.6808], ["B", 0.0802, 0.3823, 0.9499], ["O", 0.6591, 0.9883, 0.8524], ["Ta", 0.837, 0.399, 0.884], ["O", 0.826, 0.7013, 0.9637], ["O", 0.6484, 0.8166, 0.961], ["O", 0.5667, 0.7142, 0.6704], ["O", 0.3085, 0.6429, 0.9114], ["O", 0.8847, 0.608, 0.7479], ["Ta", 0.9851, 0.628, 0.7819], ["O", 0.7295, 0.2464, 0.6773], ["B", 0.8535, 0.6973, 0.8303], ["O", 0.6502, 0.443, 0.735], ["O", 0.4111, 0.2176, 0.8691], ["O", 0.6395, 0.9948, 0.9135], ["O", 0.9255, 0.1682, 0.6777], ["O", 0.1236, 0.5821, 0.7599], ["O", 0.4809, 0.4361, 0.6617], ["O", 0.2241, 0.4482, 0.8285], ["O", 0.0883, 0.3463, 0.9233], ["O", 0.1443, 0.8594, 0.9617], ["O", 0.3253, 0.1994, 0.9622], ["O", 0.5109, 0.9796, 0.96], ["Ta", 0.4583, 0.8057, 0.9312], ["Ta", 0.8521, 0.3161, 0.8229], ["B", 0.5204, 0.3442, 0.8759], ["O", 0.8348, 0.412, 0.7205], ["O", 0.744, 0.645, 0.8486], ["O", 0.3657, 0.7025, 0.9625], ["Ta", 0.3024, 0.043, 0.8878], ["O", 0.0381, 0.0104, 0.9619], ["B", 0.1293, 0.3115, 0.8261], ["O", 0.1522, 0.0534, 0.8683], ["O", 0.0039, 0.5645, 0.8966], ["O", 0.091, 0.8309, 0.7853], ["O", 0.7166, 0.6257, 0.6604], ["O", 0.4238, 0.147, 0.9213], ["O", 0.2518, 0.4849, 0.7189], ["O", 0.4942, 0.467, 0.7652], ["B", 0.5962, 0.5235, 0.6467], ["Ta", 0.098, 0.1716, 0.9325], ["O", 0.9717, 0.0322, 0.6243], ["O", 0.1217, 0.6683, 0.8154], ["Ta", 0.1989, 0.6989, 0.8919], ["O", 0.1117, 0.2901, 0.9665], ["O", 0.2961, 0.1802, 0.6236], ["O", 0.6457, 0.986, 0.6642], ["O", 0.3355, 0.999, 0.8218], ["B", 0.2351, 0.2503, 0.6344], ["O", 0.5566, 0.7088, 0.9143], ["Ta", 0.5152, 0.0116, 0.8354], ["O", 0.5021, 0.4553, 0.8786], ["Ta", 0.3668, 0.6427, 0.8297], ["O", 0.6014, 0.5264, 0.6184], ["O", 0.048, 0.4729, 0.9616], ["O", 0.9754, 0.8187, 0.8366], ["O", 0.1948, 0.8836, 0.6239], ["O", 0.6542, 0.3638, 0.879], ["O", 0.1375, 0.9917, 0.9217], ["B", 0.789, 0.4897, 0.7347], ["O", 0.2897, 0.5326, 0.6678], ["O", 0.5046, 0.6708, 0.8538], ["O", 0.7901, 0.288, 0.9162], ["O", 0.1963, 0.3339, 0.6214], ["O", 0.0595, 0.5391, 0.6242], ["Ta", 0.5074, 0.8109, 0.646], ["O", 0.7941, 0.1468, 0.625], ["Ta", 0.2418, 0.9162, 0.6608], ["Ta", 0.1731, 0.605, 0.6556], ["O", 0.9333, 0.0864, 0.9132], ["O", 0.6391, 0.2729, 0.9631], ["O", 0.3279, 0.87, 0.9138], ["O", 0.8798, 0.4666, 0.8445], ["O", 0.7274, 0.6188, 0.9101], ["O", 0.5063, 0.5228, 0.7169], ["Ta", 0.898, 0.3138, 0.6986], ["O", 0.2838, 0.2537, 0.9176], ["O", 0.8464, 0.6311, 0.8055], ["O", 0.434, 0.072, 0.6641], ["O", 0.8114, 0.1519, 0.9636], ["O", 0.3492, 0.6787, 0.6225], ["Ta", 0.7978, 0.0332, 0.8809], ["O", 0.4563, 0.0216, 0.8708], ["O", 0.8462, 0.2489, 0.8656], ["O", 0.3484, 0.8068, 0.6655], ["O", 0.0338, 0.463, 0.6795], ["O", 0.1663, 0.2148, 0.8338], ["O", 0.4325, 0.5994, 0.7947], ["B", 0.1076, 0.9425, 0.9485], ["Ta", 0.1391, 0.4315, 0.7493], ["Ta", 0.3605, 0.4377, 0.6909], ["O", 0.6596, 0.1816, 0.8178], ["B", 0.7034, 0.7364, 0.6685], ["O", 0.8922, 0.4218, 0.7899], ["Ta", 0.6652, 0.6643, 0.9439], ["B", 0.225, 0.1641, 0.6845], ["O", 0.1098, 0.7289, 0.6712], ["Ta", 0.1526, 0.8459, 0.8238], ["B", 0.5513, 0.4791, 0.7399]]}, "definitions": "The barrier for holes is the channel's valence edge less the insulator's, and that for electrons is the insulator's conduction edge less the channel's. By our own rule, the glass's valence edge passes over one filled level for every 20 anions, which in oxides usually puts it 0.2 to 0.7 eV under the highest, and with nitrogen can put it further. Its conduction edge passes over up to as many empty levels that are spread over fewer than ten atoms.", "run_times": ["r²SCAN and HSE06 on the channel's crystal (4 atoms): 11 s on 16 vCPUs (Intel Xeon).", "melt, quench and vibrations of the glass with PET-MAD, 6 runs (105 atoms): 1,685 to 2,879 s each on 4 vCPUs (AMD EPYC).", "r²SCAN relaxation of the glass in the DFT code, 6 runs (105 atoms): 260 to 585 s each on 16 vCPUs (AMD EPYC, Intel Xeon).", "levels of the glass in the DFT code, once with HSE06 and twice with dielectric-dependent PBE0, 6 runs (105 atoms): 234 to 442 s each on 16 vCPUs (AMD EPYC).", "melt and quench of the insulator on the channel with PET-MAD, 10 runs (289 atoms): 1,073 to 2,829 s each on 16 vCPUs (AMD EPYC).", "r²SCAN relaxation of the stack in the DFT code, 10 runs (379 atoms): 399 to 1,806 s each on 16 vCPUs (AMD EPYC, Intel Xeon)."]}